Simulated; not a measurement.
{"material": "Cr(110) on Al₂SiO₅(101) (andalusite structure)", "family": "metal films on oxides and halides", "design": {"metal": "Cr(110)", "substrate": "Al2SiO5(101)"}, "interface": "Cr(110) on Al₂SiO₅(101) (andalusite structure)", "metal_structure": "bcc", "model": "A clean film on a clean face, at 0 K. It is strained to a common cell with at least six of its atoms to a layer, and never to a smaller one or a multiple of that, even where the two lattices match, so it usually meets the face at many different sites. The work of adhesion is the work to part them, or twice the metal's surface energy if that is less. The contact angle follows from it by the Young–Dupré equation.", "method": "r²SCAN+rVV10 with PAW at 450 eV, in our DFT code. The learned potential PET-MAD searched for the face's reconstruction and the film's placing, and DFT relaxed the lowest that it found, with the ceramic's lower half held and the film's outer layers rigid. There is no dipole correction. Each material's crystal and surface energy, and an insulator's band edges, were calculated once beforehand, and aren't among this design's timed runs.", "check_against_measurements": {"summary": "The work of adhesion was compared with published wetting, mostly read at second hand (Harding 1970, Ogino 1973, Li 1992, Gladkikh 2015, and others). Nearly all is of liquid drops, whose works were divided by 0.78, the median ratio of the liquids' measured tensions to the calculated surface energies. On 46 pairs, changes were 0.73 J/m² off, against 0.84 for predicting none, but changes of substrate alone were no better than predicting none, and Fe, Co and Ni on silica came out about 1 J/m² too low. So the least change is supported only for a change of metal. A single contact angle, fitted to all pairs, does better, at 0.60. Pairs that reacted in the laboratory were left out, though some are allowed here, such as Ti on MgO. The angle was not scored, and the height and the barrier are unchecked. Three pairs that were found later, on Y₂O₃ and BaTiO₃, were missed by 0.4 to 0.6 J/m², and leave those figures nearly as they are. Only 16 of the listed crystals were compared, so the rest are unchecked, as are films of Sb, Bi and compounds.", "properties": {"work of adhesion": {"bar": "missed, with an error in a change of 0.73 J/m² where at most 0.45 was allowed, and 73% of signs right where 80% were needed", "least_change_taken_as_resolved": "0.8 J/m²"}}, "failed": {"a work of adhesion's change between two substrates": "an error in a change of 0.68 J/m², against a bar of 0.45 and 0.60 for predicting no change"}}, "warnings": ["To fit the cell, the film is strained by over 7% in one direction, far more than a thick film would hold. The work to part is that strained film's, while the metal's surface energy, which sets the contact angle and caps the work of adhesion, is the unstrained one.", "This method makes chromium far too magnetic, with 2.4 to 2.8 μB inside test films and a lattice constant of 2.945 Å in our DFT code, and 2.7 μB and 2.950 Å for the crystal in VASP, against a measured 0.62 μB and 2.884 Å (as quoted by Harris-Lee et al. 2021, arXiv:2103.02532). Held nonmagnetic, in cells of other strains, its surface energy was a quarter higher, and its work to part about 0.1 J/m² higher on three oxides and 1.0 higher on one nitride. So its values needn't be real chromium's.", "The pair was screened for reactions by a potential with no spin, which can miss this metal's."], "work_of_adhesion_J_per_m2": 1.51, "work_to_part_J_per_m2": 1.51, "work_to_part_before_sides_relax_J_per_m2": 3.0, "work_to_part_by_PET_MAD_J_per_m2": 1.63, "given_back_as_sides_relax_J_per_m2": {"film": 0.09, "ceramic": 1.4}, "contact_angle_degrees": 121, "metal_surface_energy_J_per_m2": 3.13, "ceramic_surface_energy_mean_of_both_faces_J_per_m2": 1.45, "first_layer_above_highest_ceramic_atom_angstrom": 1.52, "first_layer_to_nearest_ceramic_atom": {"Cr–O": {"least_angstrom": 2.01, "mean_angstrom": 2.66, "film_atoms": 12, "film_atoms_near_the_least": 7, "near_means_within_angstrom": 0.35}, "Cr–Si": {"least_angstrom": 2.68, "mean_angstrom": 3.69, "film_atoms": 12, "film_atoms_near_the_least": 1, "near_means_within_angstrom": 0.35}, "Cr–Al": {"least_angstrom": 2.74, "mean_angstrom": 3.27, "film_atoms": 12, "film_atoms_near_the_least": 4, "near_means_within_angstrom": 0.35}}, "in_the_top_angstrom_of_a_cell_of_the_bare_face": "4 O, 2 Si and 2 Al", "area_angstrom2": 75.2, "film_principal_strains": [0.0806, -0.0541], "angle_as_laid_between_film_shortest_in_plane_bond_and_face_shortest_repeat_degrees": 38.9, "k_mesh": [3, 3, 1], "electron_barrier_with_HSE06_edges_eV": 2.52, "ceramic_HSE06_gap_on_its_mesh_eV": 6.85, "barrier_range_over_the_middle_atoms_eV": 0.66, "barrier_definition": "The bulk's HSE06 conduction edge, lined up on the electrostatic potential at the slab's middle atoms, less the slab's r²SCAN+rVV10 Fermi level. The range is the span of those atoms' line-ups. That span is between single sites of a thin, relaxed slab, and isn't the mean's error. In 173 test designs the innermost atoms alone moved the mean by at most about 0.25 eV.", "bulk_HSE06_and_r2SCAN_edges_seconds_on_16_CPUs": 148, "crystals": ["Al₂SiO₅ is indexed in Pnnm, with a = 7.768 Å, b = 7.879 Å, c = 5.551 Å, as DFT relaxed it. It started from the Crystallography Open Database's entry 2101671, which PET-MAD relaxed first."], "structure_relaxed_by_PET_MAD": {"cell_angstrom": [[0.0, 7.879, 0.0], [-9.548, 0.0, 0.0], [0.0, 0.0, 27.151]], "elements": ["O", "O", "O", "O", "Si", "Si", "Al", "Al", "Al", "Al", "O", "O", "O", "O", "O", "O", "O", "O", "O", "O", "O", "O", "Al", "Al", "Al", "Al", "Si", "Si", "O", "O", "O", "O", "O", "O", "O", "O", "Si", "Si", "Al", "Al", "Al", "Al", "O", "O", "O", "O", "O", "O", "O", "O", "O", "O", "O", "O", "Al", "Al", "Al", "Al", "Si", "Si", "O", "O", "O", "O", "Cr", "Cr", "Cr", "Cr", "Cr", "Cr", "Cr", "Cr", "Cr", "Cr", "Cr", "Cr", "Cr", "Cr", "Cr", "Cr", "Cr", "Cr", "Cr", "Cr", "Cr", "Cr", "Cr", "Cr", "Cr", "Cr", "Cr", "Cr", "Cr", "Cr", "Cr", "Cr", "Cr", "Cr", "Cr", "Cr", "Cr", "Cr", "Cr", "Cr", "Cr", "Cr", "Cr", "Cr", "Cr", "Cr", "Cr", "Cr"], "positions_angstrom": [[-2.531, 2.836, 5.5], [-7.305, 1.103, 5.501], [-9.317, 2.972, 5.743], [-4.543, 0.967, 5.743], [-8.151, 2.102, 6.405], [-3.377, 1.837, 6.405], [-6.015, 0.348, 6.413], [-1.241, 3.59, 6.412], [-2.513, 6.768, 7.293], [-7.286, 5.05, 7.292], [-7.08, 3.266, 6.986], [-2.306, 0.673, 6.986], [-6.903, 6.795, 7.153], [-2.129, 5.022, 7.153], [-4.192, 6.745, 7.666], [-8.966, 5.073, 7.666], [-8.707, 1.139, 7.701], [-3.933, 2.8, 7.701], [-6.07, 1.129, 8.038], [-1.296, 2.809, 8.038], [-5.854, 4.717, 8.269], [-1.08, 7.101, 8.269], [-5.653, 2.854, 8.237], [-0.879, 1.085, 8.238], [-7.319, 0.048, 8.715], [-2.545, 3.891, 8.714], [-4.902, 5.906, 8.825], [-0.128, 5.912, 8.825], [-3.765, 5.032, 9.601], [-8.539, 6.787, 9.601], [-5.779, 6.835, 9.797], [-1.005, 4.984, 9.798], [-0.83, 1.056, 10.107], [-5.608, 2.898, 10.092], [-2.835, 2.846, 10.301], [-7.62, 1.099, 10.285], [-1.712, 1.982, 11.129], [-6.486, 1.957, 11.092], [-8.934, 7.91, 11.08], [-4.155, 3.926, 11.086], [-0.945, 4.997, 11.605], [-5.74, 6.82, 11.606], [-0.801, 3.142, 11.81], [-5.553, 0.802, 11.743], [-5.408, 5.04, 11.861], [-0.609, 6.78, 11.863], [-7.484, 6.86, 12.096], [-2.706, 5.021, 12.044], [-2.385, 1.045, 12.31], [-7.156, 2.883, 12.285], [-9.204, 1.071, 12.576], [-4.434, 2.881, 12.562], [-9.031, 4.711, 12.731], [-4.307, 7.13, 12.784], [-8.904, 2.814, 12.996], [-4.144, 1.141, 12.937], [-0.925, 7.887, 13.312], [-5.798, 3.876, 13.263], [-3.344, 5.915, 13.224], [-8.147, 5.949, 13.262], [-6.941, 5.166, 14.078], [-2.146, 6.663, 14.095], [-8.992, 6.874, 14.319], [-4.136, 4.955, 14.27], [-1.954, 8.003, 15.788], [-1.35, 11.454, 16.04], [-4.782, 7.98, 15.668], [-4.714, 11.743, 15.784], [-7.863, 8.021, 15.66], [-7.689, 11.729, 15.62], [0.402, 9.865, 15.702], [0.066, 6.089, 16.186], [-3.426, 9.743, 15.7], [-3.195, 5.95, 15.835], [-6.29, 9.916, 15.633], [-6.269, 6.02, 15.809], [-1.531, 9.943, 17.558], [-1.794, 5.856, 17.616], [-4.789, 9.828, 17.66], [-4.741, 5.938, 17.612], [-7.808, 9.855, 17.661], [-7.608, 5.948, 17.584], [0.029, 7.822, 17.546], [0.311, 11.868, 17.578], [-3.218, 7.91, 17.669], [-3.346, 11.798, 17.638], [-6.274, 7.932, 17.621], [-6.264, 11.817, 17.604], [-1.538, 7.89, 19.568], [-1.538, 11.83, 19.568], [-4.721, 7.89, 19.568], [-4.721, 11.83, 19.568], [-7.903, 7.89, 19.568], [-7.903, 11.83, 19.568], [0.053, 9.86, 19.569], [0.053, 5.92, 19.569], [-3.13, 9.86, 19.569], [-3.13, 5.92, 19.569], [-6.312, 9.86, 19.569], [-6.312, 5.92, 19.569], [-1.538, 9.86, 21.651], [-1.538, 5.92, 21.651], [-4.721, 9.86, 21.651], [-4.721, 5.92, 21.651], [-7.903, 9.86, 21.651], [-7.903, 5.92, 21.651], [0.053, 7.89, 21.651], [0.053, 11.83, 21.651], [-3.13, 7.89, 21.651], [-3.13, 11.83, 21.651], [-6.312, 7.89, 21.651], [-6.312, 11.83, 21.651]]}, "structure_relaxed_by_DFT": {"cell_angstrom": [[0.0, 7.879, 0.0], [-9.548, 0.0, 0.0], [0.0, 0.0, 27.151]], "elements": ["O", "O", "O", "O", "Si", "Si", "Al", "Al", "Al", "Al", "O", "O", "O", "O", "O", "O", "O", "O", "O", "O", "O", "O", "Al", "Al", "Al", "Al", "Si", "Si", "O", "O", "O", "O", "O", "O", "O", "O", "Si", "Si", "Al", "Al", "Al", "Al", "O", "O", "O", "O", "O", "O", "O", "O", "O", "O", "O", "O", "Al", "Al", "Al", "Al", "Si", "Si", "O", "O", "O", "O", "Cr", "Cr", "Cr", "Cr", "Cr", "Cr", "Cr", "Cr", "Cr", "Cr", "Cr", "Cr", "Cr", "Cr", "Cr", "Cr", "Cr", "Cr", "Cr", "Cr", "Cr", "Cr", "Cr", "Cr", "Cr", "Cr", "Cr", "Cr", "Cr", "Cr", "Cr", "Cr", "Cr", "Cr", "Cr", "Cr", "Cr", "Cr", "Cr", "Cr", "Cr", "Cr", "Cr", "Cr", "Cr", "Cr", "Cr", "Cr"], "positions_angstrom": [[-2.531, 2.836, 5.5], [-7.305, 1.103, 5.501], [-9.317, 2.972, 5.743], [-4.543, 0.967, 5.743], [-8.151, 2.102, 6.405], [-3.377, 1.837, 6.405], [-6.015, 0.348, 6.413], [-1.241, 3.59, 6.412], [-2.513, 6.768, 7.293], [-7.286, 5.05, 7.292], [-7.08, 3.266, 6.986], [-2.306, 0.673, 6.986], [-6.903, 6.795, 7.153], [-2.129, 5.022, 7.153], [-4.192, 6.745, 7.666], [-8.966, 5.073, 7.666], [-8.707, 1.139, 7.701], [-3.933, 2.8, 7.701], [-6.07, 1.129, 8.038], [-1.296, 2.809, 8.038], [-5.854, 4.717, 8.269], [-1.08, 7.101, 8.269], [-5.653, 2.854, 8.237], [-0.879, 1.085, 8.238], [-7.319, 0.048, 8.715], [-2.545, 3.891, 8.714], [-4.902, 5.906, 8.825], [-0.128, 5.912, 8.825], [-3.765, 5.032, 9.601], [-8.539, 6.787, 9.601], [-5.779, 6.835, 9.797], [-1.005, 4.984, 9.798], [-0.844, 1.059, 10.085], [-5.612, 2.889, 10.083], [-2.854, 2.844, 10.288], [-7.622, 1.104, 10.274], [-1.722, 1.985, 11.11], [-6.487, 1.956, 11.1], [-8.921, 7.903, 11.081], [-4.15, 3.928, 11.108], [-0.954, 5.001, 11.599], [-5.718, 6.829, 11.605], [-0.802, 3.145, 11.767], [-5.574, 0.805, 11.774], [-5.417, 5.041, 11.845], [-0.635, 6.787, 11.818], [-7.474, 6.862, 12.067], [-2.698, 4.976, 12.092], [-2.378, 1.063, 12.308], [-7.166, 2.891, 12.278], [-9.208, 1.074, 12.546], [-4.454, 2.881, 12.574], [-9.011, 4.718, 12.649], [-4.222, 7.12, 12.651], [-8.927, 2.82, 12.945], [-4.156, 1.134, 12.991], [-0.964, 7.904, 13.233], [-5.801, 3.905, 13.248], [-3.333, 5.917, 13.242], [-8.13, 5.939, 13.217], [-6.974, 5.137, 14.08], [-2.148, 6.706, 14.108], [-9.006, 6.858, 14.238], [-4.209, 5.033, 14.297], [-1.695, 7.928, 15.874], [-1.559, 11.759, 15.877], [-4.761, 7.956, 15.838], [-4.692, 11.75, 15.858], [-8.104, 7.953, 15.746], [-7.86, 11.77, 15.66], [-0.035, 9.874, 15.742], [-0.027, 5.842, 15.935], [-3.219, 9.833, 15.805], [-3.19, 5.923, 15.914], [-6.311, 9.843, 15.728], [-6.328, 6.028, 15.864], [-1.599, 9.851, 17.948], [-1.602, 5.912, 17.961], [-4.783, 9.862, 17.953], [-4.774, 5.929, 17.948], [-7.954, 9.866, 17.886], [-7.951, 5.917, 17.899], [-0.022, 7.904, 17.927], [0.013, 11.806, 17.938], [-3.184, 7.887, 17.964], [-3.185, 11.822, 17.955], [-6.378, 7.911, 17.928], [-6.352, 11.824, 17.903], [-1.594, 7.89, 20.051], [-1.594, 11.829, 20.051], [-4.777, 7.89, 20.051], [-4.777, 11.829, 20.051], [-7.96, 7.89, 20.051], [-7.96, 11.829, 20.051], [-0.003, 9.86, 20.051], [-0.003, 5.92, 20.051], [-3.186, 9.86, 20.051], [-3.186, 5.92, 20.051], [-6.368, 9.86, 20.051], [-6.368, 5.92, 20.051], [-1.594, 9.86, 22.134], [-1.594, 5.92, 22.134], [-4.777, 9.86, 22.134], [-4.777, 5.92, 22.134], [-7.96, 9.86, 22.134], [-7.96, 5.92, 22.134], [-0.003, 7.89, 22.134], [-0.003, 11.829, 22.134], [-3.186, 7.89, 22.134], [-3.186, 11.829, 22.134], [-6.368, 7.89, 22.134], [-6.368, 11.829, 22.134]]}, "run_times": ["search of a film's placings with PET-MAD (112 atoms): 102 s on 16 vCPUs (Intel Xeon).", "r²SCAN+rVV10 relaxation of a slab in our DFT code (112 atoms): 1,257 s on 60 vCPUs (AMD EPYC).", "r²SCAN+rVV10 relaxation of a slab in our DFT code, 5 runs (48 to 64 atoms): 18 to 423 s each on 16 vCPUs (AMD EPYC, Intel Xeon).", "r²SCAN+rVV10 levels of a slab in our DFT code (112 atoms): 73 s on 60 vCPUs (Intel Xeon)."]}